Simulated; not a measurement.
{"material": "amorphous Si₆₀N₂₁B₁₁H₈ at 2.279 g/cm³", "family": "covalent amorphous films", "design": {"base": "Si", "second": "N", "second_percent": 21, "third": "H", "third_percent": 8, "fourth": "B", "fourth_percent": 11, "packing": 91}, "nominal_atomic_percent": {"B": 11.0, "H": 8.0, "N": 21.0, "Si": 60.0}, "method": "One cell of this glass, which learned potentials quenched from the melt and DFT then relaxed. One cell's values scatter about the glass's. Springs hindered gas molecules from forming while it was hot, and where there is Si they also hinder any O from bonding to C or H. The density is an input. So fast a quench leaves far more dangling bonds than a real film has, and the composition may really crystallise or unmix. VASP then calculated the cells in r²SCAN+rVV10 at one k-point, without spin. A cell counts as relaxed if no force is over 0.15 eV/Å. A learned potential proposes how the ions follow a strain or a field, and directions in which it slides are pinned. That can leave one cell's modulus a fifth too high. The moduli are Voigt's averages, an upper bound. Neighbours are counted within 0.4 Å of the sum of their covalent radii but not across four-membered rings, and their means are over the atoms other than hydrogen. The mean bond length averages each kind of bond's median, and leaves out bonds to hydrogen. The formation energy is from the elements' crystals and molecules, whose runs had their own cutoff and k-meshes, with no correction. The electrons' responses are plain r²SCAN's. The spectrum is of independent electrons on a finer mesh, with the empty bands raised by HSE06's shift. The index is at 633 nm, from ε∞ in a finite field, with that spectrum's dispersion. A defect's absorption can pull a cell's index below √ε∞.", "check_against_measurements": {"summary": "Against measurements on deposited films, at their measured densities, this method's mean error, and its root-mean-square error in a change, were: Young's modulus 15% high and 31% (9 cases, and 4 with no value); index 31% high and 76% (10 cases, and 7 with no value); dielectric constant κ 4% low and 23% (13 cases, and 1 with no value). Over amorphous materials of all sorts, they were 1% high and 2% for 50 bond lengths, and 1% high and 13% for 53 coordination numbers. The index did no better than predicting no change. No formation energy or thermal conductivity was compared.", "properties": {"Young's modulus": {"bar": "missed, with an error in a change of 31%, against a bar of 22% and 143% for predicting no change", "least_change_taken_as_resolved": "37%"}, "dielectric constant κ": {"bar": "missed, with an error in a change of 23%, against a bar of 15% and 40% for predicting no change", "least_change_taken_as_resolved": "27%"}, "mean bond length": {"bar": "missed, with an error in a change of 2.7% among films, against a bar of 2% and 22% for predicting no change", "least_change_taken_as_resolved": "4%"}, "mean coordination number": {"bar": "missed, with an error in a change of 13% (15% among films), against a bar of 10% and 69% for predicting no change", "least_change_taken_as_resolved": "17%"}}, "failed": {"refractive index": "an error in a change of 76%, against a bar of 3.5% and 18% for predicting no change"}}, "caution": "Some of these results are doubtful; see the notes after them.", "doubts": ["Its gap in r²SCAN is under 0.25 eV on the spectrum's finer mesh, and defect levels often inflate such a cell's ε∞, which here is 12.8."], "atoms_in_the_cell": {"B": 12, "H": 8, "N": 22, "Si": 63}, "density_g_per_cm3": 2.279, "youngs_modulus_gpa": 120.11, "mean_coordination": 3.691, "mean_bond_length_angstrom": 2.088, "formation_energy_ev_per_atom": -0.177, "pressure_gpa": -2.77, "bulk_modulus_gpa": 73.47, "shear_modulus_gpa": 48.923, "electronic_dielectric_constant": 12.758, "hse06_gap_between_levels_at_gamma_ev": 0.601, "failures": [], "structure_from_the_learned_potential": {"cubic_cell_side_angstrom": 11.73, "positions_angstrom": {"B": [[7.853, 2.78, 3.746], [4.973, 7.819, 7.893], [5.04, 8.308, 5.343], [1.678, 10.961, 6.417], [11.409, 2.281, 4.162], [6.992, 7.879, 3.887], [3.038, 8.866, 6.685], [4.756, 7.433, 10.428], [2.688, 7.922, 8.987], [0.652, 7.388, 4.998], [6.12, 2.14, 1.143], [7.508, 1.888, 2.22]], "H": [[1.046, 10.859, 9.754], [3.245, 9.814, 0.23], [6.355, 10.367, 5.271], [3.173, 5.831, 7.725], [8.715, 8.292, 9.373], [3.041, 10.793, 8.257], [10.069, 0.264, 6.555], [1.522, 0.205, 5.726]], "N": [[6.197, 7.685, 10.548], [0.431, 10.448, 7.123], [6.33, 7.296, 7.911], [1.472, 7.92, 3.95], [8.873, 8.43, 6.836], [2.147, 8.392, 7.722], [4.053, 6.794, 11.534], [11.542, 8.167, 5.877], [4.398, 8.349, 6.653], [4.14, 7.769, 9.12], [1.826, 7.702, 10.112], [4.306, 8.664, 4.129], [2.498, 9.839, 5.743], [6.461, 7.851, 5.215], [9.897, 10.495, 8.698], [0.668, 10.29, 0.776], [1.964, 7.791, 1.223], [11.213, 8.122, 8.593], [7.908, 10.284, 10.504], [2.294, 10.257, 2.736], [0.003, 1.083, 8.324], [2.618, 11.62, 7.829]], "Si": [[7.128, 0.033, 9.922], [2.067, 2.045, 10.673], [8.389, 5.213, 6.24], [11.056, 9.363, 0.12], [9.252, 10.776, 4.479], [5.505, 4.021, 9.335], [10.426, 4.02, 0.836], [6.793, 2.778, 7.529], [1.394, 0.429, 9.126], [6.808, 6.489, 9.406], [5.375, 8.42, 2.733], [9.048, 5.849, 9.862], [3.981, 1.1, 7.707], [6.285, 0.463, 7.681], [4.859, 6.505, 1.411], [0.994, 11.376, 2.148], [10.824, 0.512, 3.388], [7.741, 11.143, 2.53], [10.901, 11.46, 7.653], [1.214, 3.94, 9.533], [0.416, 5.329, 4.923], [6.585, 3.68, 11.64], [0.304, 5.45, 11.164], [3.759, 4.753, 2.655], [9.201, 3.143, 7.249], [4.294, 1.862, 9.985], [4.221, 2.46, 2.03], [2.154, 9.486, 1.165], [2.635, 9.284, 4.126], [6.547, 1.141, 3.915], [8.549, 4.34, 2.562], [8.775, 3.697, 10.84], [7.464, 7.373, 6.613], [9.566, 2.808, 4.793], [7.21, 8.876, 11.375], [8.676, 7.036, 0.218], [4.226, 1.336, 4.115], [6.779, 3.732, 5.261], [10.385, 1.056, 11.214], [0.294, 3.019, 2.326], [8.821, 1.752, 9.587], [7.283, 11.475, 5.624], [9.618, 8.802, 8.36], [1.974, 1.693, 1.29], [2.302, 6.831, 11.548], [8.997, 7.519, 3.621], [0.494, 8.763, 7.362], [5.626, 0.631, 11.614], [0.783, 3.07, 5.735], [3.249, 4.466, 8.31], [7.05, 5.614, 1.184], [9.621, 10.692, 10.438], [0.054, 7.676, 10.174], [11.545, 2.788, 7.893], [3.125, 3.007, 6.436], [6.019, 10.18, 1.228], [9.914, 8.638, 5.418], [4.531, 3.697, 4.641], [9.255, 0.944, 1.57], [10.35, 7.767, 1.735], [1.442, 4.945, 2.867], [9.8, 5.358, 4.397], [0.935, 7.135, 2.447]]}}, "structure_relaxed_by_dft": {"cubic_cell_side_angstrom": 11.73, "positions_angstrom": {"B": [[7.88, 2.829, 3.787], [4.938, 7.841, 7.852], [4.999, 8.302, 5.308], [1.309, 10.671, 5.991], [11.43, 2.263, 4.143], [6.968, 7.891, 3.857], [2.962, 8.813, 6.629], [4.729, 7.478, 10.392], [2.668, 7.907, 8.954], [0.636, 7.343, 4.989], [6.061, 2.149, 1.261], [7.499, 1.886, 2.293]], "H": [[1.003, 10.845, 9.879], [3.26, 9.767, 0.13], [6.425, 10.387, 5.329], [3.298, 5.752, 7.547], [8.655, 8.336, 9.381], [2.891, 10.729, 8.037], [10.1, 0.331, 6.612], [1.201, 11.673, 5.337]], "N": [[6.167, 7.729, 10.51], [0.387, 10.384, 7.058], [6.304, 7.322, 7.877], [1.363, 7.919, 3.87], [8.85, 8.481, 6.826], [2.105, 8.351, 7.686], [4.048, 6.813, 11.497], [11.499, 8.112, 5.855], [4.349, 8.363, 6.607], [4.115, 7.77, 9.076], [1.817, 7.679, 10.076], [4.268, 8.62, 4.082], [2.371, 9.73, 5.635], [6.441, 7.874, 5.189], [9.923, 10.518, 8.734], [0.667, 10.252, 0.745], [1.946, 7.76, 1.176], [11.162, 8.111, 8.607], [7.936, 10.275, 10.559], [2.315, 10.225, 2.656], [0.079, 1.038, 8.392], [2.843, 11.698, 8.328]], "Si": [[7.138, 0.02, 10.013], [2.096, 2.122, 10.744], [8.438, 5.313, 6.193], [11.062, 9.298, 0.105], [9.264, 10.792, 4.493], [5.628, 4.102, 9.313], [10.405, 4.044, 0.824], [6.969, 2.801, 7.588], [1.453, 0.406, 9.302], [6.796, 6.527, 9.375], [5.346, 8.425, 2.691], [9.026, 5.919, 9.798], [4.103, 1.08, 7.926], [6.406, 0.507, 7.779], [4.844, 6.551, 1.368], [0.995, 11.337, 2.109], [10.834, 0.501, 3.387], [7.716, 11.164, 2.559], [10.928, 11.468, 7.692], [1.294, 3.936, 9.453], [0.506, 5.29, 4.989], [6.525, 3.682, 11.724], [0.321, 5.418, 11.105], [3.718, 4.852, 2.627], [9.308, 3.304, 7.179], [4.354, 2.017, 10.119], [4.145, 2.574, 2.09], [2.17, 9.448, 1.079], [2.6, 9.193, 4.006], [6.603, 1.201, 4.069], [8.585, 4.38, 2.629], [8.698, 3.853, 10.827], [7.449, 7.408, 6.587], [9.646, 2.907, 4.765], [7.195, 8.879, 11.392], [8.637, 7.027, 0.196], [4.234, 1.482, 4.245], [6.836, 3.768, 5.345], [10.539, 0.904, 11.334], [0.256, 3.036, 2.311], [8.784, 1.701, 10.157], [7.348, 11.492, 5.722], [9.573, 8.835, 8.369], [1.956, 1.721, 1.336], [2.296, 6.794, 11.506], [8.997, 7.551, 3.59], [0.445, 8.676, 7.361], [5.628, 0.651, 11.706], [0.809, 2.994, 5.724], [3.391, 4.392, 8.162], [7.021, 5.633, 1.217], [9.66, 10.638, 10.494], [0.053, 7.66, 10.18], [11.608, 2.725, 7.899], [3.206, 2.747, 6.266], [5.987, 10.189, 1.249], [9.898, 8.669, 5.399], [4.647, 3.898, 4.577], [9.246, 0.907, 1.603], [10.34, 7.739, 1.686], [1.396, 4.954, 2.865], [9.884, 5.45, 4.39], [0.872, 7.117, 2.375]]}}, "notes_on_the_results": {"known_limit": "A later test found that the cells of amorphous Si₆₀N₂₁B₁₁H₈ at 2.279 g/cm³ (a packing of 91) have partly unmixed. On average, Si is 86% of the atoms in a cell's richer half and 41% in the other, where a random mix would give about 68% and 52%. The means over the cells may therefore depend on their size, and needn't be a uniform film's. "}, "run_times": ["melt and quenches on learned NEPs in LAMMPS, and an anneal on PET-MAD-S 1.6, 6 runs (105 to 109 atoms): 5,596 to 5,968 s each on 4 vCPUs (AMD EPYC).", "r²SCAN+rVV10 relaxation in VASP, 6 runs (105 to 109 atoms): 593 to 974 s each on 16 vCPUs (AMD EPYC, Intel Xeon).", "r²SCAN response to a field in VASP, with no result, 3 runs: 46 to 98 s each on 16 vCPUs (AMD EPYC, Intel Xeon).", "r²SCAN+rVV10 elastic constants in VASP, 6 runs (105 to 109 atoms): 882 to 1,234 s each on 16 vCPUs (AMD EPYC, Intel Xeon).", "HSE06 levels in VASP, 4 runs (105 atoms): 97 to 126 s each on 16 vCPUs (AMD EPYC, Intel Xeon).", "r²SCAN optical spectrum in VASP, 4 runs (105 atoms): 364 to 528 s each on 16 vCPUs (AMD EPYC, Intel Xeon).", "r²SCAN response to a field in VASP (105 atoms): 2,086 s on 16 vCPUs (AMD EPYC).", "r²SCAN+rVV10 force constants in VASP (105 atoms): 891 s on 16 vCPUs (AMD EPYC)."]}